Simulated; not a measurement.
{"formula": "VO(PO4)", "space_group": "Pnma", "property": "lattice thermal conductivity", "of": {"temperature_K": 300}, "method": {"name": "the phonons' Boltzmann equation with three-phonon, four-phonon and isotope scattering, and wave-like tunnelling between branches, on forces from r²SCAN", "program": "The DFT code, phono3py 4.13 and FourPhonon 1.3, with our own scripts for the force constants", "known_error": "In our test of r²SCAN near 300 K on 44 crystals that are bonded in three dimensions, it lay typically 13% above single crystals' measured values and 50% above polycrystals', and one in ten was off by a factor of 2."}, "notes": ["The conductivity is a mean over directions, for the perfect lattice as it is at 0 K, whether or not that survives to this temperature.", "The force constants were fitted to the forces in 50 randomly displaced supercells, with Born charges found by perturbation theory with r²SCAN.", "The strongest bonds set the cubic forces' share, which says little of a loosely held atom.", "The carriers' medians are weighted by the heat that each mode carries, and that of the free path needn't be the product of the other two. These medians follow whichever modes still carry the heat, so more scattering can raise them.", "The carriers' speed along a direction is only its part that way, and the figures that name no direction are of the mean.", "Branches are counted from the lowest at each wavevector.", "The phonons' mesh has 175 wavevectors, and a listed mode's share of the heat is that of all its equivalent wavevectors together. The modes nearest Γ also stand for the longer waves that the mesh misses, so their shares, and those of the lowest frequencies, depend on the mesh.", "Tunnelling between branches is in the conductivity, and is left out of the shares of the heat and of the medians.", "An element's sites are numbered in the order in which the structure lists them.", "Wavevectors q are in the reciprocal axes of the conventional cell.", "The remaining notes are on the crystal's structure and ground state.", "In our tests on thirteen oxides of pentavalent V, the gap in r²SCAN was from 13% narrower than the measured one to 30% wider, and more often wider."], "structure": {"cell": {"a": 7.654, "b": 6.151, "c": 7.08}, "sites": [["V", "4c", 0.1735, 0.25, 0.232], ["P", "4c", 0.3803, 0.25, 0.618], ["O", "4c", 0.0485, 0.25, 0.9978], ["O", "4c", 0.2177, 0.25, 0.4875], ["O", "4c", 0.3658, 0.25, 0.1545], ["O", "8d", 0.1258, 0.5503, 0.246]], "relaxed_in": "r²SCAN", "starting_structure": "a measured one from the Crystallography Open Database"}, "values": {"conductivity_W_per_m_K": 5.4, "conductivity_by_axis_W_per_m_K": {"a": 3.2, "b": 9.3, "c": 3.6}, "isotopically_pure_conductivity_W_per_m_K": 5.4, "conductivity_in_100_nm_grains_W_per_m_K": 4.1, "conductivity_by_axis_within_one_100_nm_grain_W_per_m_K": {"a": 2.5, "b": 7.2, "c": 2.7}, "frequency_below_which_heat_is_carried_in_100_nm_grains_cm-1": {"50%": 94, "90%": 369}, "percent_of_heat_by_the_lowest_three_branches_in_100_nm_grains": 47, "lattice_thermal_diffusivity_mm2_per_s": 2.4, "isochoric_heat_capacity_MJ_per_m3_K": 2.23, "heat_carriers": {"median_free_path_nm": 16, "median_speed_km_per_s": 3.1, "median_lifetime_ps": 5.7, "percent_of_heat_capacity_that_carries_half_the_heat": 1.4}, "heat_carriers_along_the_best_direction": {"median_speed_km_per_s": 2.8, "median_lifetime_ps": 5.2, "percent_of_heat_capacity_that_carries_half_the_heat": 1.1}, "heat_carriers_along_the_worst_direction": {"median_speed_km_per_s": 2.0, "median_lifetime_ps": 5.5, "percent_of_heat_capacity_that_carries_half_the_heat": 0.65}, "frequency_below_which_heat_is_carried_cm-1": {"50%": 76, "90%": 344}, "percent_of_heat_by_frequency_cm-1": {"0 to 50": 27, "50 to 100": 36, "100 to 150": 11, "150 to 200": 9, "200 to 250": 2, "250 to 300": 3, "300 to 350": 3, "350 to 400": 4, "400 to 450": 2, "over 450": 4}, "percent_of_heat_by_branch": {"1": 21, "2": 19, "3": 19, "4": 3, "5": 2, "6": 2, "7 to 84": 34}, "modes_that_carry_the_most_heat": [{"branch": 1, "at": "q = (0, 1/7, 0)", "equivalent_wavevectors": 2, "frequency_cm-1": 27, "speed_km_per_s": 4.2, "lifetime_ps": 48, "percent_of_heat": 4.0}, {"branch": 3, "at": "q = (0, 1/7, 1/5)", "equivalent_wavevectors": 4, "frequency_cm-1": 78, "speed_km_per_s": 6.5, "lifetime_ps": 8.5, "percent_of_heat": 3.4}, {"branch": 3, "at": "q = (0, 1/7, 0)", "equivalent_wavevectors": 2, "frequency_cm-1": 64, "speed_km_per_s": 7.2, "lifetime_ps": 14, "percent_of_heat": 3.4}, {"branch": 2, "at": "q = (0, 1/7, 0)", "equivalent_wavevectors": 2, "frequency_cm-1": 27, "speed_km_per_s": 3.7, "lifetime_ps": 48, "percent_of_heat": 3.0}, {"branch": 1, "at": "q = (0, 0, 1/5)", "equivalent_wavevectors": 2, "frequency_cm-1": 33, "speed_km_per_s": 3.5, "lifetime_ps": 40, "percent_of_heat": 2.9}, {"branch": 3, "at": "q = (1/5, 1/7, 1/5)", "equivalent_wavevectors": 8, "frequency_cm-1": 76, "speed_km_per_s": 5.2, "lifetime_ps": 6.3, "percent_of_heat": 2.9}, {"branch": 1, "at": "q = (1/5, 0, 0)", "equivalent_wavevectors": 2, "frequency_cm-1": 30, "speed_km_per_s": 3.3, "lifetime_ps": 43, "percent_of_heat": 2.6}, {"branch": 3, "at": "q = (0, 0, 1/5)", "equivalent_wavevectors": 2, "frequency_cm-1": 40, "speed_km_per_s": 4.3, "lifetime_ps": 22, "percent_of_heat": 2.5}], "heat_capacity_weighted_anharmonic_linewidth_percent_of_frequency": 1.7, "cubic_forces_at_classical_thermal_displacements_percent_of_harmonic": 14, "four_phonon_percent_of_heat_carrying_phonons_scattering": 11, "tunnelling_percent_of_conductivity": 9}, "ground_state": {"method": "r²SCAN", "program": "dft", "energy_above_hull_meV_per_atom": 0, "magnetic_order": "none"}, "notes_on_the_results": {"notes": ["The conductivity would be 12% higher without four-phonon scattering, and unchanged in the relaxation-time approximation.", "Our own correction for the longest sound waves, which phono3py's mesh samples poorly, gives 14% of the conductivity.", "The grains' walls are taken to scatter every phonon. The conductivity in grains includes 0.49 W/(m K) of tunnelling, which was calculated again with the walls' scattering added to the modes' widths. The values by axis within one grain include tunnelling.", "Tunnelling isn't calculated again for the mean values without four-phonon scattering and with one isotope of each element, but is held at 0.49 W/(m K).", "By the fitted force constants, the lowest optical mode at Γ is 76 cm⁻¹, moving the atoms mostly along b, with 66% of its kinetic energy on O (28% on O4 and 21% on O3) and 29% on V; and the lowest mode of the waves that double the cell, at q = (1/2, 0, 1/2), is 50 cm⁻¹, moving the atoms mostly along b, with 57% of its kinetic energy on O (24% on O4 and 16% on O3), 31% on V and 12% on P. A mode can be low because its atoms are heavy, so these shares needn't show which atom is held most loosely.", "A separate calculation of its harmonic spectrum, by frozen waves, found no imaginary mode at its own wavevectors."]}, "run_times": {"this_property": ["Drawing of randomly displaced supercells: 3 s on 4 vCPUs (AMD EPYC).", "r²SCAN single point, 54 runs: from 8 s (84 atoms, 4 k-points) to 43 s (140 atoms, 2×2×2 k-mesh) on 16 vCPUs (AMD EPYC), summing to 14 min.", "r²SCAN DFPT permittivity and Born charges with their ground state (28 atoms, 48 k-points, further k-points of its own for the field's response): 31 s on 16 vCPUs (AMD EPYC).", "phono3py and FourPhonon, phonon Boltzmann transport with three-phonon scattering and randomly sampled four-phonon processes, after a fit of force constants to given forces (28 atoms, 175 three-phonon q-points): 7.5 min on 16 vCPUs (AMD EPYC).", "Together these used 6.0 vCPU-hours."]}}